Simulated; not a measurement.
{"formula": "Sc2(CN2)3", "space_group": "R-3c", "property": "point defect", "of": {"defect": "O on N's site"}, "method": {"name": "HSE06 supercell at one k-point, with the atoms held where r²SCAN left them after a search in PBEsol, and corrected for its size", "program": "VASP 6.6.1, with our DFT code for the band gap and the permittivities, and pydefect 0.10.1 for the correction"}, "notes": ["Charges from +1 to −1 were calculated, in a supercell of 66 atoms whose images lie 10.2 Å apart. There, at one mean-value k-point, away from Γ, VASP relaxed eleven defect structures with PBEsol, and then, with r²SCAN, the best at each charge that the defect held. A relaxation stops, often at its first step in the second functional, once it is predicted to gain under 4 meV more in the first or 8 meV in the second, and that gain is counted. One that runs out of steps may have up to 50 meV left. The size correction (after Kumagai and Oba) uses a static permittivity of 7.6 to 18.4 by axis.", "Only the nearest neighbours are listed, so longer bonds may be left out.", "The remaining notes are on the crystal's structure and ground state.", "The gap in r²SCAN is typically 20 to 30% too narrow, by our tests."], "caution": "Some of these results are doubtful; see the notes after them.", "structure": {"cell": {"a": 5.958, "c": 28.96}, "sites": [["Sc", "12c", 0, 0, 0.1649], ["C", "18e", 0.3026, 0, 0.25], ["N", "36f", 0.0011, 0.4021, 0.957]], "relaxed_in": "r²SCAN", "starting_structure": "a calculated one from the Materials Project"}, "values": {"host_band_gap_eV": 4.67, "stable_charges": [1, -1], "transition_levels": [{"charges": "+1/-1", "above_valence_band_eV": 3.3, "below_conduction_band_eV": 1.37}]}, "ground_state": {"method": "r²SCAN", "program": "our DFT code", "energy_above_hull_meV_per_atom": 0, "magnetic_order": "none"}, "notes_on_the_results": {"notes": ["VASP then ran HSE06 on three of the defect's structures and on the perfect cell, with the atoms held. Those are the states that were stable in r²SCAN or might become so, and the hybrid hasn't tested any other charge. The valence-band top is the perfect cell's highest level, moved by r²SCAN's step from its k-point to the true top, and the gap of 4.7 eV is HSE06's by our DFT code.", "As the Fermi level rises through the gap, the defect's charge goes from +1 to −1. (+1/−1) lies 3.30 eV above the valence-band top and 1.37 eV below the conduction-band bottom. It takes more than one electron at once (negative U), and there the charge 0 lies 0.33 eV higher.", "Counting from the valence-band top, the study from r²SCAN's energies, in the same gap, has (+1/−1) at 3.14 eV.", "At a charge of +1, it has 1 C at 1.21 Å, where N had 1 C at 1.22 Å. At a charge of −1, it has 2 Sc at 1.89 Å, where N had 1 C at 1.22 Å (of which 1 C is now 2.56 Å away), and lies 0.4 Å off the site, and one C atom has moved 1.3 Å away from the defect's site.", "HSE06 often makes so wide a gap too narrow, by a few tenths of an eV or, in the widest, by over 2 eV, so levels may lie further from one edge or both than is given, and one just inside the true gap may be missed."], "on_the_method": {"known_error": "Twenty donors' levels were 0.13 eV from measured ones on average, but the eight deeper than 0.1 eV were 0.3 off and the worst 1.2."}}, "run_times": {"this_property": ["Our DFT code, r²SCAN single point (22 atoms, 32 k-points): 6 s on 4 vCPUs (AMD EPYC 9R45).", "Our DFT code, HSE06 single point with band energies (22 atoms, 25 k-points, bands at 6 k-points): 93 s on 16 vCPUs (AMD EPYC).", "Our DFT code, r²SCAN single point with band energies (22 atoms, 64 k-points, bands at 4 k-points): 9 s on 4 vCPUs (AMD EPYC).", "Our DFT code, r²SCAN DFPT Γ-point phonons, permittivity and Born charges with their ground state (22 atoms, 32 k-points, further k-points of its own for the field's response): 82 s on 4 vCPUs (Intel Xeon 6975P-C).", "pydefect, finite-size charge corrections, 12 runs: 2 to 4 s each on 4 vCPUs (AMD EPYC), summing to 30 s.", "Its runs, timed or not, include those on the perfect crystal, and the semilocal search for the defect's structures."]}}